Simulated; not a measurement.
{"formula": "CaNiSnO(PO4)2", "space_group": "Pnma", "property": "electric field gradients and quadrupole couplings", "method": {"name": "r²SCAN+U (U = 2.4 eV on Ni)", "program": "our DFT code", "known_error": "In our tests on 74 crystals, none a known magnet or with a U, 83 quadrupole couplings lay typically 10% from the measured ones, but small ones can be far off, and in four salts with nearly degenerate d orbitals Fe's Mössbauer splittings were mostly 1.6 to 3 times too large."}, "notes": ["The gradients are for atoms at rest. Vzz is the tensor's principal value of largest size. A coupling is the size of eQVzz/h, for the isotope's tabulated quadrupole moment Q (Stone, IAEA, INDC(NDS)-0833, 2021). A site's number counts its element's sites in the structure's order.", "Spin–orbit coupling is left out, which can move the gradients at and beside Sn. In our tests it moved some heavy elements' by next to nothing, and Bi's in Bi₂Se₃ by over half.", "The gradient at Ni is less sure than the known error says. In our repeats of gradients over 0.3 × 10²¹ V/m² that passed our other checks, our DFT code's and VASP's sizes differed by over a quarter at 17 of 48 sites of Ni and 12 of 44 of Ir, against 4% of all others.", "The gradients are those of the magnetic state, whose order, uneven filling of the orbitals or slight distortion can give a site a gradient or an asymmetry that the structure's symmetry forbids. Where it makes a site's atoms differ, the largest is given. An NQR line leaves out the hyperfine field of that order, which would split it.", "The remaining notes are on the crystal's structure and ground state.", "In our tests on oxides of divalent Mn or Ni, the gap in r²SCAN with a U was mostly too narrow, by up to 1.8 eV.", "r²SCAN+U can choose the wrong magnetic order, or give one to a crystal that really has none."], "caution": "Some of these results are doubtful; see the notes after them.", "values": {"sites": {"Ca": {"Vzz_1e21_V_per_m2": 2.49, "asymmetry": 0.83, "isotope": "43Ca", "quadrupole_coupling_size_MHz": 2.45, "highest_NQR_line_MHz": 0.486}, "Ni": {"Vzz_1e21_V_per_m2": 5.08, "asymmetry": 0.53, "isotope": "61Ni", "quadrupole_coupling_size_MHz": 19.9, "highest_NQR_line_MHz": 10.4}, "Sn": {"Vzz_1e21_V_per_m2": -15.4, "asymmetry": 0.23}, "P1": {"Vzz_1e21_V_per_m2": 2.7, "asymmetry": 0.74}, "P2": {"Vzz_1e21_V_per_m2": -1.94, "asymmetry": 0.38}, "O1": {"Vzz_1e21_V_per_m2": 12.7, "asymmetry": 0.01, "Vzz_axis": "towards a neighbouring P", "isotope": "17O", "quadrupole_coupling_size_MHz": 7.87, "highest_NQR_line_MHz": 2.36}, "O2": {"Vzz_1e21_V_per_m2": 7.76, "asymmetry": 0.89, "Vzz_axis": "towards a neighbouring Sn", "isotope": "17O", "quadrupole_coupling_size_MHz": 4.8, "highest_NQR_line_MHz": 1.29}, "O3": {"Vzz_1e21_V_per_m2": 9.2, "asymmetry": 0.96, "Vzz_axis": "at 22° to its shortest bond (to P)", "isotope": "17O", "quadrupole_coupling_size_MHz": 5.7, "highest_NQR_line_MHz": 1.52}, "O4": {"Vzz_1e21_V_per_m2": 7.97, "asymmetry": 0.71, "Vzz_axis": "towards a neighbouring P", "isotope": "17O", "quadrupole_coupling_size_MHz": 4.93, "highest_NQR_line_MHz": 1.37}, "O5": {"Vzz_1e21_V_per_m2": 8.15, "asymmetry": 0.8, "Vzz_axis": "towards a neighbouring P", "isotope": "17O", "quadrupole_coupling_size_MHz": 5.05, "highest_NQR_line_MHz": 1.38}, "O6": {"Vzz_1e21_V_per_m2": 8.71, "asymmetry": 0.35, "Vzz_axis": "towards a neighbouring P", "isotope": "17O", "quadrupole_coupling_size_MHz": 5.39, "highest_NQR_line_MHz": 1.58}, "O7": {"Vzz_1e21_V_per_m2": 9.83, "asymmetry": 0.66, "Vzz_axis": "at 13° to its shortest bond (to P)", "isotope": "17O", "quadrupole_coupling_size_MHz": 6.08, "highest_NQR_line_MHz": 1.7}}}, "structure": {"cell": {"a": 14.222, "b": 6.545, "c": 7.563}, "sites": [["Ca", "4c", 0.2079, 0.25, 0.0877], ["Ni", "4a", 0, 0, 0], ["Sn", "4c", 0.1194, 0.25, 0.6516], ["P", "4c", 0.313, 0.25, 0.6188], ["P", "4c", 0.4316, 0.25, 0.1449], ["O", "4c", 0.0015, 0.25, 0.5076], ["O", "4c", 0.0636, 0.25, 0.8851], ["O", "4c", 0.2328, 0.25, 0.4726], ["O", "4c", 0.2517, 0.25, 0.7899], ["O", "4c", 0.4814, 0.25, 0.3223], ["O", "8d", 0.1294, 0.5553, 0.1098], ["O", "8d", 0.1365, 0.5662, 0.6272]], "relaxed_in": "r²SCAN+U (U = 2.4 eV on Ni)", "starting_structure": "a calculated one from the Materials Project"}, "ground_state": {"method": "r²SCAN+U", "program": "our DFT code", "energy_above_hull_meV_per_atom": 30, "magnetic_order": "antiferromagnetic"}, "notes_on_the_results": {"notes": ["By Löwdin's projections, O1's p orbital along the axis of Vzz holds 1.52 electrons, and the two across it 1.82 each on average; O3's p orbital along the axis of Vzz holds 1.54 electrons, and the two across it 1.77 each on average; O7's p orbital along the axis of Vzz holds 1.53 electrons, and the two across it 1.79 each on average. These counts move charge from anions to cations, so they compare only between sites with like neighbours, and to about 0.03 electron. In our tests such counts followed large changes of a gradient, but not always those of about 10%.", "Where the asymmetry is near 1, Vzz's sign and axis say little."]}, "run_times": {"this_property": ["Our DFT code, r²SCAN+U single point with electric field gradients (56 atoms, 60 k-points, spin-polarised): 2.2 min on 16 vCPUs (AMD EPYC).", "Our DFT code, r²SCAN+U single point (56 atoms, 60 k-points, spin-polarised): 3.5 min on 16 vCPUs (AMD EPYC).", "Together these used 92 vCPU-minutes."]}}